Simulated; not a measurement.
{"series": "RhF6* + Al* → RhF5* + AlF*, on the clean faces of conductors", "what_changes": "the face", "about": "These values are gathered from the members' own records, and the series may have further members that aren't given here. A pair of members is compared in the methods that have both. The methods disagree on it if two put it in opposite orders, each by more than any stated margin, and it's otherwise too close to tell if one is within that margin. Signs are counted likewise. A percentage is null where the mean size is within the margin. Agreement between methods doesn't show that they're right.", "quantities": [{"quantity": "the reaction's energy, in eV", "methods_and_checks": ["Plane-wave PAW DFT. rev-vdW-DF2 made the structures and vibrations, from starts that learned potentials proposed, and r²SCAN+rVV10, optB88-vdW and RPBE are single points on those structures. optB88-vdW is close kin to rev-vdW-DF2, so their agreement shows little, and RPBE has no dispersion, so it binds large fragments too weakly. A star marks what is adsorbed. Each fragment is alone in its cell on a clean face, where a film that grows is crowded and rough. Energies are electronic, with no zero-point energy unless they say so. Against 9 binding energies of H, O and small molecules on Ru, Rh and Ir, derived from measurements, the mean absolute error was 0.33 eV (29% of the mean size) in rev-vdW-DF2, 0.49 (43%) in r²SCAN+rVV10, 0.33 (29%) in optB88-vdW and 0.29 (25%) in RPBE. In rev-vdW-DF2, all of them were too strong. RPBE's error is mostly that of NH₃ and two alkanes, which it binds too weakly or not at all. In rev-vdW-DF2, 7 differences between them of over 0.2 eV (0.61 on average) were 25% off, and 100% had the right sign. So rev-vdW-DF2 missed our pass mark (0.2 eV and 25%, with differences under 50% off and 85% right in sign). Trends between faces are barely tested. No measured case had a halogen, a precursor or a large ligand, or was on Mo or a compound. In all 26 whole reactions that were checked against tabulated enthalpies (of metal halides, carbonyls and RuO₄), all four methods put the way from the gaseous precursor to the film too far uphill, by a mean 1.6 to 1.9 eV a molecule (47% to 57% of the mean size). Their spread doesn't show this error, and how it's shared among the steps is unknown."], "members": [{"member": "Rh(111)", "note": "RhF6* is taken as it lands from the gas, with no full bond from its Rh to the slab. A form with one may be much lower, and may be the one in which it lands on another face. RhF6* has a moment, but r²SCAN+rVV10 would make the whole slab a magnet. So that method ran without spin, and its energy includes rev-vdW-DF2's change with spin, of -0.07 eV.", "rev-vdW-DF2": -3.33, "r²SCAN+rVV10": -3.71, "optB88-vdW": -3.31, "RPBE": -3.09}, {"member": "RhAl(110)", "note": "RhF6* is taken as it lands from the gas, with no full bond from its Rh to the slab. A form with one may be much lower, and may be the one in which it lands on another face.", "rev-vdW-DF2": -4.72, "r²SCAN+rVV10": -5.01, "optB88-vdW": -4.83, "RPBE": -4.83}], "agreement": {"margin": 0.05, "all methods but RPBE": {"on_each_member's_sign": {"agree": 2, "disagree": 0}, "on_each_pair's_order": {"agree": 1, "disagree": 0}}, "all methods": {"on_each_member's_sign": {"agree": 2, "disagree": 0}, "on_each_pair's_order": {"agree": 1, "disagree": 0}}, "r²SCAN+rVV10 against rev-vdW-DF2": {"on_each_member's_sign": {"agree": 2, "disagree": 0}, "on_each_pair's_order": {"agree": 1, "disagree": 0}, "mean_difference": -0.335, "mean_absolute_difference_as_percent_of_the_mean_size": 8.3, "mean_absolute_difference_in_changes_between_members_as_percent_of_their_mean_size": 6.5}, "optB88-vdW against rev-vdW-DF2": {"on_each_member's_sign": {"agree": 2, "disagree": 0}, "on_each_pair's_order": {"agree": 1, "disagree": 0}, "mean_difference": -0.045, "mean_absolute_difference_as_percent_of_the_mean_size": 1.6, "mean_absolute_difference_in_changes_between_members_as_percent_of_their_mean_size": 9.4}, "RPBE against rev-vdW-DF2": {"on_each_member's_sign": {"agree": 2, "disagree": 0}, "on_each_pair's_order": {"agree": 1, "disagree": 0}, "mean_difference": 0.065, "mean_absolute_difference_as_percent_of_the_mean_size": 4.3, "mean_absolute_difference_in_changes_between_members_as_percent_of_their_mean_size": 25.2}}}]}